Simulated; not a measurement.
{"formula": "Zr3Pt2AuZn3", "space_group": "P-62m", "property": "electric field gradients and quadrupole couplings", "method": {"name": "r²SCAN", "program": "dft", "known_error": "These runs use's own PAW data, which differ from the ground state's."}, "notes": ["The gradients are for atoms at rest. Vzz is the tensor's principal value of largest size. A coupling is the size of eQVzz/h, for the isotope's tabulated quadrupole moment Q (Stone, IAEA, INDC(NDS)-0833, 2021).", "Spin–orbit coupling is left out, which can move the gradients at and beside Pt and Au. In our tests it moved some heavy elements' by next to nothing, and Bi's in Bi₂Se₃ by over half.", "We haven't compared a gradient at Pt with measurement, so the known error doesn't cover it."], "caution": "Some of these results are doubtful; see the notes after them.", "values": {"sites": {"Zr": {"Vzz_1e21_V_per_m2": 4.37, "asymmetry": 0.49, "isotope": "91Zr", "quadrupole_coupling_size_MHz": 18.6, "highest_NQR_line_MHz": 5.36}, "Pt": {"Vzz_1e21_V_per_m2": 38.0, "asymmetry": 0.0}, "Au": {"Vzz_1e21_V_per_m2": 20.2, "asymmetry": 0.0, "Vzz_axis": "along c", "isotope": "197Au", "quadrupole_coupling_size_MHz": 267, "highest_NQR_line_MHz": 133}, "Zn": {"Vzz_1e21_V_per_m2": 2.61, "asymmetry": 0.83, "isotope": "67Zn", "quadrupole_coupling_size_MHz": 7.71, "highest_NQR_line_MHz": 2.1}}}, "structure": {"cell": {"a": 7.259, "c": 3.471}, "sites": [["Zr", "3f", 0.4019, 0, 0], ["Pt", "2d", "1/3", "2/3", 0.5], ["Au", "1a", 0, 0, 0], ["Zn", "3g", 0.7281, 0, 0.5]], "relaxed_in": "r²SCAN", "starting_structure": "a calculated one from the Open Quantum Materials Database"}, "ground_state": {"method": "r²SCAN", "program": "dft", "energy_above_hull_meV_per_atom": 0, "magnetic_order": "none"}, "notes_on_the_results": {"notes": ["By Löwdin's projections in the DFT code, Au's d orbitals hold 9.64 electrons, and dxy + dx²−y² − (dxz + dyz)/2 − dz² is −0.07, with z along the axis of Vzz. These counts move charge from anions to cations, so they compare only between sites with like neighbours, and to about 0.03 electron. A positive imbalance makes Vzz more positive, but uneven p orbitals, which aren't counted, often outweigh it.", "The gradient at Pt is what is left of large parts that cancel.", "The gradient at Au is less sure than the known error says. Those of linear gold(I) were 11 to 38% too small, and those of square-planar gold(III) up to 1.9 mm/s off, most of all where the measured one is near zero.", "At Zr, Pt and Zn, a coarser mesh of k-points may change the gradient by up to a quarter, or by 0.04 × 10²¹ V/m² where it is small.", "Where the asymmetry is near 1, Vzz's sign and axis say little."]}, "run_times": {"this_property": ["r²SCAN single point with electric field gradients (9 atoms, 3,456 k-points): 88 s on 4 vCPUs (Intel Xeon).", "r²SCAN single point with electric field gradients on a coarser k-mesh as a check (9 atoms, 1,458 k-points): 54 s on 4 vCPUs (Intel Xeon).", "r²SCAN single point (9 atoms, 686 k-points): 41 s on 4 vCPUs (AMD EPYC).", "Together these used 12 vCPU-minutes."]}}